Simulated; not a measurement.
{"formula": "BaPb2(CO3)2F2", "space_group": "R-3m", "property": "electric field gradients and quadrupole couplings", "method": {"name": "r²SCAN+rVV10", "program": "dft", "known_error": "In our tests on 74 crystals, 83 quadrupole couplings of various elements lay typically 10% from the measured ones, and within 25% four times in five, though small ones can be far off."}, "notes": ["The gradients are for atoms at rest. Vzz is the tensor's principal value of largest size. A coupling is the size of eQVzz/h, for the isotope's tabulated quadrupole moment Q (Stone, IAEA, INDC(NDS)-0833, 2021).", "Spin–orbit coupling is left out, which can move the gradients at and beside Pb. In our tests it moved some heavy elements' by next to nothing, and Bi's in Bi₂Se₃ by over half.", "We haven't compared a gradient at Pb with measurement, so the known error doesn't cover it.", "The remaining notes are on the crystal's structure and ground state.", "The gap in r²SCAN+rVV10 is typically 20 to 30% too narrow, by our tests.", "With spin–orbit coupling a gap in r²SCAN+rVV10 is usually too narrow, so it needn't be nearer the real one than the gap without."], "structure": {"cell": {"a": 5.149, "c": 23.158}, "sites": [["Ba", "3a", 0, 0, 0], ["Pb", "6c", 0, 0, 0.2149], ["C", "6c", 0, 0, 0.4299], ["O", "18h", 0.1442, 0.8558, 0.5691], ["F", "6c", 0, 0, 0.3106]], "relaxed_in": "r²SCAN+rVV10", "starting_structure": "a measured one from the Crystallography Open Database"}, "values": {"sites": {"Ba": {"Vzz_1e21_V_per_m2": -7.15, "asymmetry": 0.0, "isotope": "137Ba", "quadrupole_coupling_size_MHz": 40.8, "highest_NQR_line_MHz": 20.4}, "Pb": {"Vzz_1e21_V_per_m2": -19.3, "asymmetry": 0.0}, "C": {"Vzz_1e21_V_per_m2": 3.06, "asymmetry": 0.0}, "O": {"Vzz_1e21_V_per_m2": 10.8, "asymmetry": 0.71, "Vzz_axis": "at right angles to c (towards a neighbouring C)", "isotope": "17O", "quadrupole_coupling_size_MHz": 6.69, "highest_NQR_line_MHz": 1.86}, "F": {"Vzz_1e21_V_per_m2": 5.58, "asymmetry": 0.0}}}, "ground_state": {"method": "r²SCAN+rVV10", "program": "dft", "energy_above_hull_meV_per_atom": 0, "magnetic_order": "none"}, "notes_on_the_results": {"notes": ["By Löwdin's projections, O's p orbital along the axis of Vzz holds 1.43 electrons, and the two across it 1.71 each on average. These counts move charge from anions to cations, so they compare only between sites with like neighbours, and to about 0.03 electron. In our tests such counts followed large changes of a gradient, but not always those of about 10%."]}, "run_times": {"this_property": ["r²SCAN+rVV10 single point with electric field gradients (13 atoms, 196 k-points): 13 s on 4 vCPUs (AMD EPYC).", "r²SCAN+rVV10 single point (13 atoms, 196 k-points): 17 s on 4 vCPUs (AMD EPYC).", "Together these used 2.0 vCPU-minutes."]}}